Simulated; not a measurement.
{"formula": "CaS", "space_group": "Fm-3m", "property": "point defect", "of": {"defect": "La on Ca's site"}, "method": {"name": "HSE06 supercell at one k-point, with the atoms held where r²SCAN left them after a search in PBEsol, and corrected for its size", "program": "VASP 6.6.1, with our DFT code for the band gap and the permittivities, and pydefect 0.10.1 for the correction", "known_error": "Twenty donors' levels were 0.13 eV from measured ones on average, but the eight deeper than 0.1 eV were 0.3 off and the worst 1.2."}, "notes": ["Charges from +1 to −1 were calculated, in a supercell of 54 atoms whose images lie 12.1 Å apart. There, at one mean-value k-point, away from Γ, VASP relaxed nine defect structures with PBEsol, and then, with r²SCAN, the best at each charge that the defect held. A relaxation stops, often at its first step in the second functional, once it is predicted to gain under 4 meV more in the first or 8 meV in the second, and that gain is counted. One that runs out of steps may have up to 50 meV left. The size correction (after Kumagai and Oba) uses a static permittivity of 10.8.", "Only the nearest neighbours are listed, so longer bonds may be left out.", "The remaining notes are on the crystal's structure and ground state.", "The gap in r²SCAN is typically 20 to 30% too narrow, by our tests."], "caution": "Some of these results are doubtful; see the notes after them.", "structure": {"cell": {"a": 5.696}, "sites": [["Ca", "4a", 0, 0, 0], ["S", "4b", 0.5, 0.5, 0.5]], "relaxed_in": "r²SCAN", "starting_structure": "a measured one from the Crystallography Open Database"}, "values": {"host_band_gap_eV": 3.42, "stable_charges": [1, 0], "transition_levels": [{"charges": "+1/0", "above_valence_band_eV": null, "below_conduction_band_eV": null}]}, "ground_state": {"method": "r²SCAN", "program": "our DFT code", "energy_above_hull_meV_per_atom": 0, "magnetic_order": "none"}, "notes_on_the_results": {"notes": ["VASP then ran HSE06 on two of the defect's structures and on the perfect cell, with the atoms held. Those are the states that were stable in r²SCAN or might become so, with any other spin that lay lowest in PBEsol but that neither of the two could hold, and the hybrid hasn't tested any other charge. The valence-band top is the perfect cell's highest level, moved by r²SCAN's step from its k-point to the true top, and the gap of 3.4 eV is HSE06's by our DFT code.", "A carrier is widely spread in the hybrid. In so small a cell its exchange with itself and the size correction then make its level too deep, so that isn't settled.", "As the Fermi level rises through the gap, the defect's charge goes from +1 to 0. (+1/0) isn't settled, and came out 3.36 eV above the valence-band top and 0.05 eV below the conduction-band bottom. No negative state was found to be stable in the gap.", "Counting from the valence-band top, the study from r²SCAN's energies, in the same gap, has (+1/0) shallow, about 0.05 eV from the conduction-band bottom by a hydrogen-like model.", "At a charge of +1, it has 6 S at 2.86 Å, where Ca had 6 S at 2.85 Å. At a charge of 0, with one unpaired electron and 31% of the atoms' spin on one La, it has 6 S at 2.87 Å, where Ca had 6 S at 2.85 Å.", "At a charge of 0 a carrier has a wide orbital, which in so small a cell gains up to 0.10 eV too much by exchange with itself, so it may be bound that much less.", "Where La has a partly filled d or f shell, its levels are less sure, since its structures and spins come from semilocal functionals, and a hybrid too can misplace such a shell. At a charge of −1 the extra electrons spread widely from each of the search's usual starting structures that settled in PBEsol, whose conduction band lies too low. So three distorted starting structures were relaxed again at a k-point where that band lies 0.29 eV higher. None gave a settled structure with those electrons localised in the gap. A DX centre isn't ruled out.", "HSE06 often makes so wide a gap too narrow, by a few tenths of an eV or, in the widest, by over 2 eV, so levels may lie further from one edge or both than is given, and one just inside the true gap may be missed."]}, "run_times": {"this_property": ["Our DFT code, r²SCAN single point (2 atoms, 6×6×6 k-mesh): 4 s on 4 vCPUs (AMD EPYC).", "Our DFT code, HSE06 single point (2 atoms, 6×6×6 k-mesh): 4 s on 16 vCPUs (AMD EPYC).", "Our DFT code, r²SCAN single point with band energies (2 atoms, 7×7×7 k-mesh, bands at 4 k-points): 4 s on 4 vCPUs (AMD EPYC).", "Our DFT code, r²SCAN DFPT Γ-point phonons, permittivity and Born charges with their ground state (2 atoms, 6×6×6 k-mesh, further k-points of its own for the field's response): 8 s on 4 vCPUs (AMD EPYC).", "pydefect, finite-size charge corrections, 9 runs: 2 s each on 4 vCPUs, summing to 18 s.", "Its runs, timed or not, include those on the perfect crystal, and the semilocal search for the defect's structures."]}}